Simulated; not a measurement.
{"formula": "Mg2Ta2FeCoIr2", "space_group": "P-4m2", "property": "magnetocrystalline anisotropy and orbital moments", "method": {"name": "r²SCAN with spin–orbit coupling, in the projected form, by second variation, summed by tetrahedra", "program": "dft", "known_error": "On 20 ferromagnetic metals in our tests, given their measured structures and orders, it had the measured easy direction for 16 and the anisotropy constant within a factor of two for 10, but another order can reverse its sign. r²SCAN has no unique form for spins that can tilt. On 60 random magnets with small cells, in the DFT code but with smearing, older PAW data and coarser k-meshes, the spin–orbit part in its multicollinear form, which we trust less, differed from the projected form's by a median of 21%, and had the other sign for 6. In the projected form, second variation came within 10% of self-consistent runs for 56 of the 58 of those that had both."}, "notes": ["In the calculated order, spins are opposed in all of the Co–Fe pairs at 4.37 Å and in none of the Co–Co pairs at 4.37 Å. The real crystal's pattern can be another.", "With so heavy an element, second variation can be a third off a self-consistent result.", "The anisotropy is for 0 K, and includes the dipolar energy. We haven't tested the orbital moments against measurements.", "An element's sites are numbered as they come in the structure.", "The remaining notes are on the crystal's structure and ground state.", "r²SCAN puts the magnetic metals Cr, Fe and Co too low in energy beside many of their compounds, so one that has been made can seem unstable, most of all where that element is among its competing phases.", "r²SCAN can give a metal moments that are too large, or that the real one lacks, and can choose the wrong order."], "structure": {"cell": {"a": 4.369, "c": 6.175}, "sites": [["Mg", "2g", 0, 0.5, 0.2521], ["Ta", "2g", 0, 0.5, 0.7529], ["Fe", "1a", 0, 0, 0], ["Co", "1c", 0.5, 0.5, 0.5], ["Ir", "1b", 0.5, 0.5, 0], ["Ir", "1d", 0, 0, 0.5]], "relaxed_in": "r²SCAN", "starting_structure": "a calculated one from the Open Quantum Materials Database"}, "values": {"anisotropy_constant_MJ_per_m3": -5.08, "anisotropy_energy_meV_per_magnetic_atom": -1.9, "easy_plane_at_right_angles_to": "c", "direction_is_clear_of_the_k_point_error": true, "orbital_moments_μB": {"spins along c": {"Ta": -0.013, "Fe": 0.079, "Co": 0.058, "Ir1": 0.042, "Ir2": 0.029}, "spins along a": {"Ta": -0.008, "Fe": 0.063, "Co": 0.055, "Ir1": 0.022, "Ir2": 0.015}}}, "ground_state": {"method": "r²SCAN", "program": "dft", "energy_above_hull_meV_per_atom": 63, "magnetic_order": "ferrimagnetic", "kind_of_order_is_decided_in_this_method": false}, "notes_on_the_results": {"notes": ["Spin–orbit coupling is added to the collinear state by second variation. In r²SCAN the spin moments within atomic spheres are Ta −0.11, Fe 1.88, Co −1.48, Ir1 0.12, Ir2 −0.15 μB. The magnetic atoms are taken to be those of Fe and Co.", "The spins lie in the plane at right angles to c. Along c they cost 1.87 meV per magnetic atom more, so K = −5.08 MJ/m³, to within about 0.15 from the k-points and how they are summed.", "In meV per magnetic atom, the energy along a less that along c is made of −1.84 from spin–orbit coupling in second variation with smearing, −0.02 from removing the smearing and −0.01 from the dipolar fields between the atoms (without a sample's shape). Half the change in each element's spin–orbit energy is Mg +0.00, Ta +0.38, Fe −0.03, Co +0.05, Ir −2.11. That splits what two elements cause together equally between them, and would add up to the first part if second order were exact.", "Orbital moments are means over a site's atoms, projected on orthogonalised (Löwdin) atomic orbitals, in second variation, and positive where parallel to the atom's spin.", "The dipolar part is summed over the spin density of the run without spin–orbit coupling. It leaves out each atom's field on itself, taking an atom to be all the points that lie nearest to it.", "In its projected form, r²SCAN sees the spin density only along the direction that is being tested, so a tilt of the spins away from that direction has no exchange field.", "The finest k-mesh has 3,456 points. The directions' energies are summed on it by tetrahedra, which have no smearing but converge more slowly with the k-mesh. The density, the spin and orbital moments and the elements' shares have a Gaussian smearing of 0.1 eV. The PAW data and the cutoff, of 627 eV, are the defaults of the DFT code."]}, "run_times": {"this_property": ["r²SCAN single point (8 atoms, 432 k-points, spin-polarised): 42 s on 4 vCPUs (Intel Xeon).", "NumPy and SciPy, dipolar sum over the spin density: 3 s on 4 vCPUs (Intel Xeon).", "r²SCAN single point with force-theorem magnetic anisotropy, continued from the converged state (8 atoms, 432 k-points, 3,456-point k-mesh for the non-self-consistent bands, spin-polarised): 8.2 min on 4 vCPUs (Intel Xeon).", "Together these used 36 vCPU-minutes."]}}